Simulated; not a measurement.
{"property": "core-level binding energies and their shifts (XPS)", "surface": "bare RuAl(110)", "species": "AlMe2(OiPr) (isopropoxodimethylaluminium), after a reaction on the surface. It is split into C4H10AlO (bonded to the surface's Al and Ru) and CH3 (bonded to the surface's Ru). Within the adsorbate 1 Al–C bond opened.", "structure_from": "r²SCAN+rVV10 in our DFT code relaxed it, after a search with a learned potential. That search was for the whole adsorbate and met this product on the way, so other products may lie lower, and the barrier to it wasn't calculated. In that functional it lies at -3.01 eV from the clean slab and the free adsorbate.", "series": ["Core levels of the products of the adsorption of compounds of Al on bare RuAl(110), changing the ligands", "Core levels of the products of the adsorption of AlMe2(OiPr) on bare silicides and aluminides, changing the compound"], "slab": "The slab was cut from the bulk crystal, with 4 atomic layers. The lowest 2 are held at the bulk's places. Here its cell has 32 Ru, 33 Al, 5 C, 13 H and O in all, on 1.00 nm², which makes 1.00 of the added species per nm².", "definition": "A binding energy is the energy that takes one electron out of that atom's core shell, with the other electrons relaxed and the nuclei held, as in the main line of an X-ray photoelectron spectrum (XPS). It counts from the Fermi level. For a shift from a gas, the clean face's work function is added. A shift is this line less the other, so that a positive one is a higher binding energy. Its initial-state part is the change in the depth of the shell's Kohn–Sham level without a hole, and its final-state part is the rest, which is negative where the hole is better screened. Satellites, multiplets and vibrations are left out.", "method": "Plane-wave PAW DFT in VASP 6.6.1, in r²SCAN, RPBE and PBEsol, all on that one structure, with a cutoff of 450 eV, real-space projectors, Gaussian smearing of 0.15 eV, a Γ-centred 3×3 mesh, and the Coulomb kernel cut off across the vacuum. The PAW files are Ru, Al_GW, C, H and O. Each energy is the difference of two self-consistent total energies, with and without the hole (ΔSCF). The hole is spherical and has no spin, and the rest of the core is frozen. The runs have no spin. The electron goes to the Fermi level. Our own classical correction, for a charge and its mirror image with the calculated dipole, takes out the repulsion of the hole's periodic images. Charges are Bader's, from critic2, and count the hole's own. They're only a rough guide to a shift, since a hole makes its atom's basin swell, and the border between two atoms of one element moves easily. So a species' gain of Bader electrons overstates what the hole draws from the slab, most of all where its atom is bonded to the surface. A bond here is a distance within about 0.4 Å of the sum of two covalent radii. For H that is 0.3 Å, so a line's fragment may be named without an H that bridges to the surface.", "scale": "The calculation gives only differences, so each functional is made to match one measured line of each element, which no shift depends on: Al 2p3/2 at 72.7 eV from the Fermi level in aluminium (as given by Preobrajenski et al., 2021); O 1s at 539.9 eV in H2O gas (as given by Ozaki et al., 2016); C 1s at 290.84 eV in CH4 gas (as given by Wang and Chong, 2025); Ru 3d5/2 at 280 eV from the Fermi level in ruthenium (as given by the X-Ray Data Booklet).", "known_errors": "Our lab check was on faces of metals, clean and with atoms or small molecules. r²SCAN missed 19 measured shifts of the substrate's own top atoms by 0.07 eV on average, or 20% of their mean size (RPBE by 0.06 eV and PBEsol by 0.06 eV), and by 0.1 at most, and had the right sign in 15 of the 15 of 0.2 eV or more. It missed 34 binding energies by 0.20 eV on average, or 0.05% (RPBE by 0.26 eV and PBEsol by 0.27 eV), and by 0.7 at most. In a change of those from one species or surface to another it missed by 0.29 eV, or 23% of the changes' mean size. That met our own marks. It had no case like this one, with such a species on this sort of substrate, so these values' errors may be larger. The scale of Al and Ru is set in a metallic crystal, and carries over to other materials less well. On such scales r²SCAN's binding energies of gases were off from measurements by -0.1 to +0.1 eV for Sn, -1.2 to -0.3 eV for Ti, -1.1 to -0.3 eV for Cr, +0.3 to +0.4 eV for Fe and +0.2 to +0.9 eV for Co (at most 0.3%), and no other element was tested. A distance between such a line and another element's has that error too, and shifts between like compounds should be surer. On the molecules by which we chose the PAW files, r²SCAN's shifts differed on average from those of all-electron PySCF, whose whole core relaxes, by 0.15 eV for Al (6%; 6 molecules; 0.09 eV in the final-state part alone), 0.03 eV for O (2%; 8 molecules; 0.05 eV in the final-state part alone), 0.05 eV for C (1%; 10 molecules; 0.03 eV in the final-state part alone) and 0.34 eV for Ru (5%; 3 molecules; 0.07 eV in the final-state part alone). In tests on Al, Cu or Ru, a line moved by 0.02 eV on average and 0.07 at most with the holes twice as far apart, at the same coverage (6 holes, in PBEsol); by 0.01 eV on average and 0.02 at most with a finer k-mesh (6 holes, in PBEsol); by 0.04 eV on average and 0.14 at most with a cutoff of 600 eV and exact projectors (6 holes, in r²SCAN). At the top of a tall species the holes' distance moved one by 0.11 eV. No thicker slab of a metal was tested. No shift of a surface species from a free molecule was checked against measurements, and such a one also has the error of the face's vacuum level. The lines are for this coverage, and include the field of the species in the other cells. In three PBEsol tests outside metals, a quarter of the coverage moved a line by 0.14 to 0.37 eV, or 14 to 27% of the species' change to the vacuum level. A line also depends on its structure: bonds 0.02 Å shorter moved one molecule's Hf 4f by 0.22 eV.", "substrate": {"about": "Its own lines are of a hole in a supercell of 128 atoms of the bulk crystal, at the slab's calculated lattice. The scales' crystals have lattices of their own, so even a pure metal's line can differ a little from the one that sets its scale.", "binding_energy_eV": {"Ru 3d5/2": {"r²SCAN": 278.67, "RPBE": 278.71, "PBEsol": 278.68}, "Al 2p3/2": {"r²SCAN": 71.62, "RPBE": 71.71, "PBEsol": 71.67}}, "clean_face's_work_function_eV": {"r²SCAN": 4.75, "RPBE": 4.58, "PBEsol": 4.8}, "work_function_with_the_species_in_r²SCAN_eV": 3.88}, "lines": [{"line": "Al 2p3/2", "atom": "Al1", "which_is": "Al in C4H10AlO, bonded to O and C, and to 2 Ru of the surface", "atoms_like_it_with_itself": 1, "bond_lengths_ang": {"O": [1.84], "C": [1.96], "surface Ru": [2.53, 2.53]}, "height_over_the_clean_face's_outermost_heavy_atom_ang": 2.0, "binding_energy_eV": {"r²SCAN": 72.41, "RPBE": 72.46, "PBEsol": 72.43}, "shifts": [{"from": "the substrate's own line", "eV": {"r²SCAN": 0.8, "RPBE": 0.76, "PBEsol": 0.76}, "initial-state_part_in_r²SCAN_eV": 0.61, "final-state_part_in_r²SCAN_eV": 0.19}, {"from": "free AlMe2(OiPr)'s Al bonded to O and 2 C", "eV": {"r²SCAN": -2.28, "RPBE": -2.3, "PBEsol": -2.15}, "initial-state_part_in_r²SCAN_eV": 0.84, "final-state_part_in_r²SCAN_eV": -3.12}], "in_r²SCAN": {"bader_charge_without_and_with_the_hole_e": [2.08, 1.37], "species'_gain_of_bader_electrons_with_the_hole": 1.51, "correction_for_the_hole's_images_already_included_eV": -0.01}}, {"line": "O 1s", "atom": "O2", "which_is": "O in C4H10AlO, bonded to C and Al, and to Al of the surface", "atoms_like_it_with_itself": 1, "bond_lengths_ang": {"C": [1.43], "Al": [1.84], "surface Al": [1.94]}, "height_over_the_clean_face's_outermost_heavy_atom_ang": 2.1, "binding_energy_eV": {"r²SCAN": 531.5, "RPBE": 531.47, "PBEsol": 531.63}, "shifts": [{"from": "free AlMe2(OiPr)'s O bonded to C and Al", "eV": {"r²SCAN": -0.55, "RPBE": -0.65, "PBEsol": -0.49}, "initial-state_part_in_r²SCAN_eV": 1.98, "final-state_part_in_r²SCAN_eV": -2.53}], "in_r²SCAN": {"bader_charge_without_and_with_the_hole_e": [-1.47, -0.88], "species'_gain_of_bader_electrons_with_the_hole": 0.45, "correction_for_the_hole's_images_already_included_eV": -0.02}}, {"line": "C 1s", "atom": "C3", "which_is": "C in CH3, bonded to 3 H, and to 2 Ru of the surface", "atoms_like_it_with_itself": 1, "bond_lengths_ang": {"H": [1.09, 1.1, 1.17], "surface Ru": [2.19, 2.4]}, "height_over_the_clean_face's_outermost_heavy_atom_ang": 1.9, "binding_energy_eV": {"r²SCAN": 283.9, "RPBE": 283.97, "PBEsol": 284.04}, "shifts": [{"from": "free AlMe2(OiPr)'s C bonded to 3 H and Al", "eV": {"r²SCAN": -0.93, "RPBE": -1.02, "PBEsol": -0.84}, "initial-state_part_in_r²SCAN_eV": 2.26, "final-state_part_in_r²SCAN_eV": -3.19}], "in_r²SCAN": {"bader_charge_without_and_with_the_hole_e": [-0.37, -1.12], "species'_gain_of_bader_electrons_with_the_hole": 0.7, "correction_for_the_hole's_images_already_included_eV": -0.01}}, {"line": "C 1s", "atom": "C4", "which_is": "C in C4H10AlO, bonded to H, O and 2 C", "atoms_like_it_with_itself": 1, "bond_lengths_ang": {"H": [1.1], "O": [1.43], "C": [1.52, 1.52]}, "height_over_the_clean_face's_outermost_heavy_atom_ang": 3.1, "binding_energy_eV": {"r²SCAN": 286.65, "RPBE": 286.58, "PBEsol": 286.63}, "shifts": [{"from": "free AlMe2(OiPr)'s C bonded to H, O and 2 C", "eV": {"r²SCAN": -0.5, "RPBE": -0.63, "PBEsol": -0.52}, "initial-state_part_in_r²SCAN_eV": 1.58, "final-state_part_in_r²SCAN_eV": -2.08}], "in_r²SCAN": {"bader_charge_without_and_with_the_hole_e": [0.55, -0.57], "species'_gain_of_bader_electrons_with_the_hole": 0.51, "correction_for_the_hole's_images_already_included_eV": -0.06}}, {"line": "C 1s", "atom": "C5", "which_is": "C in C4H10AlO, bonded to 3 H and Al", "atoms_like_it_with_itself": 1, "bond_lengths_ang": {"H": [1.09, 1.09, 1.09], "Al": [1.96]}, "height_over_the_clean_face's_outermost_heavy_atom_ang": 3.8, "doubt": "With a hole in every cell the work function is under 2 eV, so the species probably draws too many electrons. In one such test, putting the holes twice as far apart cut those by 30%, and the line by 0.11 eV.", "binding_energy_eV": {"r²SCAN": 283.61, "RPBE": 283.68, "PBEsol": 283.7}, "shifts": [{"from": "free AlMe2(OiPr)'s C bonded to 3 H and Al", "eV": {"r²SCAN": -1.23, "RPBE": -1.31, "PBEsol": -1.18}, "initial-state_part_in_r²SCAN_eV": 0.64, "final-state_part_in_r²SCAN_eV": -1.87}], "in_r²SCAN": {"bader_charge_without_and_with_the_hole_e": [-0.68, -1.33], "species'_gain_of_bader_electrons_with_the_hole": 0.6, "correction_for_the_hole's_images_already_included_eV": -0.17}}, {"line": "C 1s", "atom": "C6", "which_is": "C in C4H10AlO, bonded to 3 H and C", "atoms_like_it_with_itself": 2, "bond_lengths_ang": {"H": [1.09, 1.09, 1.12], "C": [1.52]}, "height_over_the_clean_face's_outermost_heavy_atom_ang": 3.0, "binding_energy_eV": {"r²SCAN": 284.69, "RPBE": 284.67, "PBEsol": 284.65}, "shifts": [{"from": "free AlMe2(OiPr)'s C bonded to 3 H and C", "eV": {"r²SCAN": -0.86, "RPBE": -1.0, "PBEsol": -0.88}, "initial-state_part_in_r²SCAN_eV": 1.67, "final-state_part_in_r²SCAN_eV": -2.53}], "in_r²SCAN": {"bader_charge_without_and_with_the_hole_e": [0.04, -1.12], "species'_gain_of_bader_electrons_with_the_hole": 0.47, "correction_for_the_hole's_images_already_included_eV": -0.05}}, {"line": "Ru 3d5/2", "atom": "Ru7", "which_is": "surface Ru bonded to 6 Al and 4 Ru, and to C and Al of the species", "atoms_like_it_with_itself": 1, "bond_lengths_ang": {"Al": [2.54, 2.58, 2.61, 2.62, 2.68, 2.73], "Ru": [2.81, 3.05, 3.06, 3.12], "species C": [2.19], "species Al": [2.53]}, "height_over_the_clean_face's_outermost_heavy_atom_ang": 0.1, "binding_energy_eV": {"r²SCAN": 278.89, "RPBE": 278.91, "PBEsol": 278.87}, "shifts": [{"from": "the substrate's own line", "eV": {"r²SCAN": 0.22, "RPBE": 0.2, "PBEsol": 0.19}, "initial-state_part_in_r²SCAN_eV": 0.21, "final-state_part_in_r²SCAN_eV": 0.01}], "in_r²SCAN": {"bader_charge_without_and_with_the_hole_e": [-1.76, -1.63], "correction_for_the_hole's_images_already_included_eV": 0.0}}, {"line": "Al 2p3/2", "atom": "Al8", "which_is": "surface Al bonded to 6 Ru and 2 Al, and to O of the species", "atoms_like_it_with_itself": 1, "bond_lengths_ang": {"Ru": [2.6, 2.6, 2.65, 2.65, 2.66, 2.68], "Al": [2.98, 3.0], "species O": [1.94]}, "height_over_the_clean_face's_outermost_heavy_atom_ang": 0.2, "binding_energy_eV": {"r²SCAN": 72.33, "RPBE": 72.4, "PBEsol": 72.36}, "shifts": [{"from": "the substrate's own line", "eV": {"r²SCAN": 0.71, "RPBE": 0.69, "PBEsol": 0.69}, "initial-state_part_in_r²SCAN_eV": 0.74, "final-state_part_in_r²SCAN_eV": -0.03}], "in_r²SCAN": {"bader_charge_without_and_with_the_hole_e": [1.96, 0.68], "correction_for_the_hole's_images_already_included_eV": 0.0}}, {"line": "Ru 3d5/2", "atom": "Ru9", "which_is": "surface Ru bonded to H, 6 Al and 4 Ru, and to C of the species", "atoms_like_it_with_itself": 1, "bond_lengths_ang": {"H": [1.87], "Al": [2.56, 2.56, 2.59, 2.59, 2.61, 2.66], "Ru": [2.81, 3.03, 3.05, 3.08], "species C": [2.4]}, "height_over_the_clean_face's_outermost_heavy_atom_ang": 0.1, "binding_energy_eV": {"r²SCAN": 278.79, "RPBE": 278.82, "PBEsol": 278.8}, "shifts": [{"from": "the substrate's own line", "eV": {"r²SCAN": 0.13, "RPBE": 0.11, "PBEsol": 0.11}, "initial-state_part_in_r²SCAN_eV": 0.24, "final-state_part_in_r²SCAN_eV": -0.11}], "in_r²SCAN": {"bader_charge_without_and_with_the_hole_e": [-1.62, -1.48], "correction_for_the_hole's_images_already_included_eV": 0.0}}, {"line": "Ru 3d5/2", "atom": "Ru10", "which_is": "surface Ru bonded to 6 Al and 4 Ru, and to Al of the species", "atoms_like_it_with_itself": 1, "bond_lengths_ang": {"Al": [2.54, 2.56, 2.57, 2.58, 2.6, 2.65], "Ru": [2.9, 2.95, 2.96, 3.12], "species Al": [2.53]}, "height_over_the_clean_face's_outermost_heavy_atom_ang": 0.0, "binding_energy_eV": {"r²SCAN": 278.54, "RPBE": 278.59, "PBEsol": 278.56}, "shifts": [{"from": "the substrate's own line", "eV": {"r²SCAN": -0.12, "RPBE": -0.12, "PBEsol": -0.12}, "initial-state_part_in_r²SCAN_eV": -0.07, "final-state_part_in_r²SCAN_eV": -0.05}], "in_r²SCAN": {"bader_charge_without_and_with_the_hole_e": [-2.21, -1.98], "correction_for_the_hole's_images_already_included_eV": 0.0}}], "agreement_of_the_functionals": {"shifts_whose_sign_they_agree_on": 11, "shifts_whose_sign_they_disagree_on": 0, "their_mean_span": "0.09 eV, or 12% of the shifts' mean size"}, "clean_face's_top_atoms'_binding_energies_in_r²SCAN_eV": ["Ru bonded to 6 Al and 4 Ru, 0.0 Å deep: 278.53", "Al bonded to 6 Ru and 4 Al, 0.0 Å deep: 71.71", "Al bonded to 8 Ru and 6 Al, 2.1 Å deep: 71.68", "Ru bonded to 8 Al and 6 Ru, 2.1 Å deep: 278.81"], "structure": {"about": "In Å, with z along the outward normal. The atoms with lines are numbered, and the rest of the species and the slab's nearest atoms follow.", "cell_ang": [[11.907, 0.0, 0.0], [-5.954, 8.42, 0.0], [0.0, 0.0, 21.0]], "atoms": ["Al1 0.00 0.00 0.00", "O2 -0.05 -1.84 0.05", "C3 -2.91 0.16 -0.12", "C4 -0.03 -2.84 1.07", "C5 0.07 0.74 1.81", "C6 -1.29 -3.68 0.98", "Ru7 -1.65 0.19 -1.91", "Al8 -0.07 -1.97 -1.88", "Ru9 -4.46 0.14 -1.95", "Ru10 1.47 0.18 -2.05", "H -2.74 -0.72 0.51", "H -4.09 0.17 -0.12", "H -2.73 1.04 0.51", "H -0.02 1.83 1.79", "H 1.02 0.51 2.30", "H -0.73 0.36 2.45", "C 1.23 -3.67 0.97", "H 1.29 -4.41 1.77", "H 2.12 -3.04 0.99", "H 1.22 -4.27 0.03", "H -0.03 -2.31 2.04", "H -2.19 -3.07 1.01", "H -1.28 -4.28 0.03", "H -1.34 -4.42 1.78", "Ru 1.43 -4.10 -2.03", "Ru -1.54 -4.11 -2.02", "Al 2.92 2.27 -2.02", "Al -3.03 2.32 -2.10", "Al -0.07 2.22 -2.04", "Al -6.00 -1.91 -2.03", "Al -6.00 2.19 -2.04", "Al -0.05 0.16 -4.12", "Al 2.94 0.15 -4.17", "Al -3.04 0.15 -4.12", "Al -3.04 -2.02 -2.11", "Al 2.93 -1.97 -2.05", "Ru -1.52 -1.94 -4.10", "Ru 1.42 -1.96 -4.09", "Al -6.01 0.16 -4.12", "Ru 4.36 0.15 -2.04", "Ru 1.43 2.27 -4.13", "Ru -4.53 -1.95 -4.14", "Ru -4.52 2.26 -4.14", "Ru -1.53 2.26 -4.14", "Al -0.06 -4.06 -4.12"]}, "run_times": ["the ground state of a slab in VASP, in PBEsol and then RPBE and then r²SCAN (84 atoms): 926 s on 16 vCPUs (AMD EPYC).", "a core hole of a slab in VASP, in PBEsol and then RPBE and then r²SCAN, 10 runs (84 atoms): 715 to 2,473 s each on 16 vCPUs (AMD EPYC, Intel Xeon)."]}